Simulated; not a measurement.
{"formula": "Ac2MgCrO6", "space_group": "P2_1/c", "property": "magnetic ground state among collinear orders", "method": {"name": "r²SCAN+U (U = 1 eV on Cr)", "program": "dft", "known_error": "On oxides and halides with a U in our tests, it told rightly whether a magnet has a net moment or is an antiferromagnet in 158 of 184, missed measured ordered moments by 0.3 μB on average, and gave an order to 10 of 11 that really have none."}, "notes": ["The moments are spins alone, and a site's is that within a sphere whose radius is about 0.4 of its atom's shortest bond.", "The values with spin–orbit coupling rest on a further run, with no atom moved and the spins started along c. All the others leave it out.", "The crystal's structure is within 0.1 Å of space group C2/m."], "caution": "Some of these results are doubtful; see the notes after them.", "values": {"magnetic_order": "ferromagnetic", "kind_of_order_is_decided_in_this_method": true, "net_moment_μB_per_formula_unit": 2.0, "magnetisation_T": 0.19, "site_moments_μB": {"Cr": 1.67}, "with_spin_orbit": {"sizes_of_spin_moments_μB": {"Cr": 1.67}, "net_spin_moment_μB_per_formula_unit": 2.0}, "without_it_on_the_same_k_points": {"sizes_of_spin_moments_μB": {"Cr": 1.67}, "net_spin_moment_μB_per_formula_unit": 2.0}, "list_of_orders": [{"order": "parallel spins", "energy_meV_per_magnetic_atom": 0}, {"order": "spins opposed in half of the Cr–Cr pairs at 5.57 Å, all at 5.60 Å and all at 5.62 Å", "energy_meV_per_magnetic_atom": 1.2}, {"order": "spins opposed in half of the Cr–Cr pairs at 5.57 Å, none at 5.60 Å and all at 5.62 Å", "energy_meV_per_magnetic_atom": 2.4}, {"order": "spins opposed in half of the Cr–Cr pairs at 5.57 Å, all at 5.60 Å and none at 5.62 Å", "energy_meV_per_magnetic_atom": 2.6}, {"order": "spins opposed in all of the Cr–Cr pairs at 5.57 Å, none at 5.60 Å and none at 5.62 Å", "energy_meV_per_magnetic_atom": 9.2}]}, "structure": {"cell": {"a": 5.623, "b": 5.596, "c": 9.628, "beta": 125.75}, "sites": [["Mg", "2a", 0, 0, 0], ["Cr", "2d", 0.5, 0, 0.5], ["Ac", "4e", 0.2513, 0.0004, 0.7501], ["O", "4e", 0.222, 0.0012, 0.2598], ["O", "4e", 0.2795, 0.7393, 0.0187], ["O", "4e", 0.2758, 0.2536, 0.021]], "relaxed_in": "r²SCAN+U (U = 1 eV on Cr)", "starting_structure": "a calculated one from the Alexandria database"}, "ground_state": {"method": "r²SCAN+U", "program": "dft", "energy_above_hull_meV_per_atom": 0}, "notes_on_the_results": {"notes": ["By their coarse meshes of k-points, the list's energies can be several meV off.", "This is the lowest state found from ten collinear starts. The list's distances and energies, per Cr, are from rougher runs with fewer k-points, on the structure relaxed from parallel spins. With the two compared states relaxed and with the full k-points, the best other state lies 1.2 meV per Cr higher. The list leaves out further states, from +3.0 up.", "The electrons with a U may settle in several states, and this is the lowest that a search found in this cell.", "In our tests on oxides of tetravalent or pentavalent Cr, so narrow a gap in r²SCAN with a U was typically a quarter of HSE06's. So it may be several times too narrow, though the only one that we could set against measurement was too wide."]}}